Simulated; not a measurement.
{"material": "amorphous Nb₀.₉Dy₀.₁O₁.₇₅N₀.₄₄ on 4H-SiC", "family": "amorphous insulators on GaN and silicon carbide", "design": {"channel": "4H-SiC", "host": "Nb", "guest": "Dy", "share": 0.1, "nitrogen": 0.2}, "what": "one cell of amorphous Nb₀.₉Dy₀.₁O₁.₇₅N₀.₄₄", "formula": "Dy3Nb29N14O56", "method": "Quenched from the melt with the learned potential PET-MAD, which also gave the vibrations, and relaxed with its cell in r²SCAN (our DFT code). The gap with vibrations is from one snapshot, so its difference from the gap at rest is noisy. A gap is at Γ. It passes over one filled level for every 20 anions, and up to as many empty ones that are spread over fewer than ten atoms. The optical permittivity is from r²SCAN in VASP.", "check_against_measurements": {"summary": "Barriers for holes were compared with 18 photoemission values from three groups, mostly of simple oxides on GaN. A change of insulator within one group's values was 0.63 eV off, against 1.03 eV for predicting no change, but among the metal oxides alone it was hardly better than predicting no change. Barriers for electrons failed the same check (1.6 eV off, no better than no change), and oxynitrides, the interface's own dipole and the other properties are unchecked.", "properties": {"barrier for holes": {"bar": "missed, with an error in a change of 0.63 eV, where 0.5 was allowed and predicting no change gives 1.03", "least_change_taken_as_resolved": "0.65 eV"}}, "failed": {"barrier for electrons": "an error in a change of 1.63 eV, against a bar of 0.50 and 1.60 for predicting no change"}}, "known_limit": "Against 12 measured cases on GaN and SiC, ten of this method's conduction edges were within about 0.8 eV, as often high as low. MgO's was about 3 eV too low, and that of an oxide of Al and Ti 1.5 eV too high. So a change in the barrier for electrons between insulators was no better than predicting none. Where our DFT code holds a lanthanide's 4f shell in the core, it uses pslibrary's PAW files with an added f projector. That projector was set by agreement with VASP, so a repeat in VASP isn't wholly independent.", "caveats": ["The learned potential treated Dy as Y. DFT has Dy with its 4f shell in the core, so the edges leave out any 4f levels.", "By our own rule, a cell is partly crystallised if its cations' strongest Bragg peak is over half a perfect crystal's. Glassy ones have 0.15 to 0.4 of it, and some lie between.", "The hybrid's gaps of these glasses can miss those of real films by about 2 eV either way. Silica's is 9.9 eV against a measured 8.9 (Afanas'ev and Stesmans, 2000), and MgO's barriers on GaN are 2.3 eV for holes and 0.1 for electrons, against a measured 1.2 and 2.8 (Supardan and colleagues, 2019)."], "quench_ps": 13.8, "partly_crystallised": false, "gap_ev": {"r2scan": 2.842, "hse06": 3.668, "dielectric_dependent_pbe0": 4.154, "dielectric_dependent_pbe0_with_vibrations": 3.954}, "cations": {"Dy": {"anions_around": 6.0, "median_bond_angstrom": 2.25}, "Nb": {"anions_around": 5.207, "median_bond_angstrom": 1.967}}, "largest_force_left_ev_angstrom": 0.029, "structure_from_learned_potential": {"lattice_angstrom": [[11.943, 0.0, 0.0], [0.0, 11.943, 0.0], [0.0, 0.0, 11.943]], "sites_fractional": [["O", 0.3108, 0.1047, 0.0987], ["O", 0.1216, 0.781, 0.8313], ["O", 0.5264, 0.9322, 0.2767], ["N", 0.1908, 0.4902, 0.3857], ["Nb", 0.6274, 0.9644, 0.1467], ["O", 0.3184, 0.6824, 0.4467], ["N", 0.877, 0.9807, 0.4839], ["O", 0.1662, 0.2483, 0.4696], ["O", 0.7942, 0.5341, 0.8022], ["Nb", 0.2182, 0.5095, 0.7007], ["Dy", 0.0352, 0.7324, 0.6702], ["Nb", 0.9125, 0.4341, 0.6987], ["O", 0.6031, 0.3526, 0.2633], ["O", 0.9988, 0.3226, 0.6328], ["Nb", 0.3458, 0.0728, 0.7419], ["O", 0.6234, 0.7924, 0.1289], ["O", 0.5025, 0.5714, 0.4569], ["Nb", 0.5071, 0.6879, 0.0813], ["O", 0.6865, 0.6738, 0.9554], ["O", 0.8482, 0.7081, 0.1552], ["O", 0.4619, 0.7578, 0.9499], ["O", 0.4842, 0.5498, 0.9801], ["O", 0.9217, 0.1094, 0.8128], ["O", 0.5623, 0.5452, 0.7511], ["Nb", 0.4991, 0.6168, 0.6206], ["O", 0.9251, 0.8749, 0.6972], ["Nb", 0.4428, 0.1126, 0.0445], ["Nb", 0.5679, 0.4975, 0.3], ["O", 0.0382, 0.2587, 0.9809], ["N", 0.2775, 0.4202, 0.0714], ["O", 0.6649, 0.6529, 0.5876], ["O", 0.9432, 0.6594, 0.5202], ["N", 0.0695, 0.9924, 0.9695], ["N", 0.9631, 0.5602, 0.3098], ["Nb", 0.0543, 0.1258, 0.8916], ["Nb", 0.3396, 0.5094, 0.4499], ["O", 0.2522, 0.8668, 0.2811], ["Dy", 0.3241, 0.7685, 0.839], ["Nb", 0.2463, 0.4135, 0.2278], ["Nb", 0.9845, 0.3564, 0.0939], ["O", 0.8295, 0.4838, 0.5783], ["O", 0.7129, 0.537, 0.3785], ["Nb", 0.595, 0.1064, 0.6161], ["N", 0.5888, 0.5707, 0.171], ["O", 0.6919, 0.1736, 0.9367], ["Nb", 0.2208, 0.7559, 0.1742], ["Nb", 0.0712, 0.8385, 0.9682], ["Nb", 0.1383, 0.2195, 0.6197], ["Nb", 0.5229, 0.2836, 0.8644], ["O", 0.8484, 0.3051, 0.1319], ["N", 0.4901, 0.0271, 0.691], ["O", 0.4347, 0.7378, 0.6814], ["O", 0.0246, 0.5346, 0.7421], ["O", 0.1467, 0.6001, 0.5844], ["N", 0.611, 0.2369, 0.7292], ["O", 0.7498, 0.9323, 0.0395], ["O", 0.2906, 0.2822, 0.2858], ["O", 0.8419, 0.3226, 0.7957], ["N", 0.2636, 0.5743, 0.8412], ["N", 0.2921, 0.1472, 0.6048], ["O", 0.1979, 0.357, 0.6972], ["O", 0.0553, 0.781, 0.1299], ["Nb", 0.7543, 0.9236, 0.4097], ["Nb", 0.3502, 0.4756, 0.9423], ["O", 0.9134, 0.7875, 0.951], ["Nb", 0.7783, 0.6197, 0.4889], ["N", 0.6269, 0.9871, 0.4873], ["O", 0.3734, 0.7024, 0.1633], ["O", 0.3841, 0.9014, 0.4841], ["O", 0.1588, 0.6034, 0.1723], ["O", 0.1218, 0.7272, 0.3522], ["O", 0.5882, 0.1206, 0.1525], ["O", 0.04, 0.0964, 0.6161], ["O", 0.1741, 0.1485, 0.7953], ["O", 0.7479, 0.9747, 0.2598], ["O", 0.7658, 0.766, 0.4163], ["O", 0.3548, 0.0876, 0.3526], ["O", 0.1537, 0.8322, 0.5577], ["O", 0.9631, 0.5119, 0.0612], ["O", 0.4937, 0.2721, 0.0304], ["Nb", 0.2518, 0.8168, 0.4422], ["Nb", 0.7578, 0.1899, 0.7991], ["O", 0.2312, 0.8085, 0.022], ["N", 0.7522, 0.0743, 0.6778], ["O", 0.6451, 0.3931, 0.9292], ["N", 0.36, 0.524, 0.6186], ["Nb", 0.9017, 0.0126, 0.6354], ["O", 0.2896, 0.938, 0.7768], ["Nb", 0.7797, 0.7778, 0.0353], ["Nb", 0.0719, 0.5995, 0.4232], ["Nb", 0.3272, 0.2124, 0.4467], ["Dy", 0.6633, 0.2874, 0.1071], ["N", 0.4041, 0.3715, 0.8302], ["O", 0.3924, 0.4879, 0.2897], ["O", 0.3868, 0.3544, 0.4724], ["O", 0.4242, 0.141, 0.878], ["Nb", 0.4787, 0.9992, 0.4082], ["O", 0.5029, 0.9652, 0.0405], ["O", 0.0835, 0.3576, 0.2087], ["Nb", 0.9906, 0.6235, 0.1729], ["Nb", 0.6615, 0.5385, 0.8697], ["O", 0.4937, 0.1546, 0.4884]]}, "structure_after_r2scan": {"lattice_angstrom": [[11.665, 0.151, 0.127], [0.151, 12.402, -0.036], [0.127, -0.036, 11.728]], "sites_fractional": [["O", 0.2952, 0.108, 0.0972], ["O", 0.1245, 0.7824, 0.8288], ["O", 0.5246, 0.9292, 0.2767], ["N", 0.19, 0.4927, 0.3852], ["Nb", 0.6235, 0.9607, 0.1389], ["O", 0.3258, 0.682, 0.4454], ["N", 0.8886, 0.9724, 0.4682], ["O", 0.1715, 0.2574, 0.4714], ["O", 0.7983, 0.5225, 0.8195], ["Nb", 0.2066, 0.5101, 0.7075], ["Dy", 0.0328, 0.743, 0.6708], ["Nb", 0.9077, 0.4379, 0.6994], ["O", 0.6069, 0.3567, 0.2616], ["O", 0.999, 0.3273, 0.6352], ["Nb", 0.3464, 0.0724, 0.7432], ["O", 0.618, 0.7937, 0.1277], ["O", 0.5061, 0.5623, 0.4584], ["Nb", 0.508, 0.6878, 0.0808], ["O", 0.6781, 0.6677, 0.954], ["O", 0.8392, 0.7047, 0.1468], ["O", 0.4573, 0.759, 0.9523], ["O", 0.4847, 0.5545, 0.9742], ["O", 0.9218, 0.1153, 0.8228], ["O", 0.572, 0.5324, 0.7487], ["Nb", 0.5038, 0.61, 0.6233], ["O", 0.9333, 0.89, 0.6964], ["Nb", 0.4337, 0.1132, 0.0474], ["Nb", 0.573, 0.4977, 0.2973], ["O", 0.0413, 0.2494, 0.9962], ["N", 0.2719, 0.4266, 0.0712], ["O", 0.6673, 0.6549, 0.5823], ["O", 0.9437, 0.6658, 0.5255], ["N", 0.0644, 0.9868, 0.9727], ["N", 0.9551, 0.5739, 0.3158], ["Nb", 0.0547, 0.1226, 0.9023], ["Nb", 0.3403, 0.511, 0.4579], ["O", 0.2543, 0.8629, 0.2808], ["Dy", 0.3225, 0.7742, 0.8347], ["Nb", 0.2521, 0.4117, 0.2319], ["Nb", 0.9871, 0.3515, 0.1075], ["O", 0.8342, 0.492, 0.5764], ["O", 0.7173, 0.5399, 0.3727], ["Nb", 0.599, 0.1107, 0.612], ["N", 0.5909, 0.5721, 0.1667], ["O", 0.6939, 0.1725, 0.939], ["Nb", 0.2133, 0.7539, 0.1769], ["Nb", 0.0672, 0.8378, 0.9691], ["Nb", 0.1398, 0.2266, 0.6241], ["Nb", 0.5178, 0.2815, 0.8694], ["O", 0.8488, 0.3014, 0.1463], ["N", 0.4953, 0.0297, 0.6888], ["O", 0.4392, 0.7302, 0.685], ["O", 0.0277, 0.5289, 0.7416], ["O", 0.1503, 0.6047, 0.5837], ["N", 0.607, 0.2333, 0.73], ["O", 0.7418, 0.9229, 0.0247], ["O", 0.3087, 0.2841, 0.28], ["O", 0.8338, 0.3212, 0.7878], ["N", 0.255, 0.5768, 0.8446], ["N", 0.2981, 0.1541, 0.6058], ["O", 0.1987, 0.3612, 0.7018], ["O", 0.045, 0.7772, 0.129], ["Nb", 0.7591, 0.9211, 0.3988], ["Nb", 0.3472, 0.4828, 0.942], ["O", 0.911, 0.7807, 0.9402], ["Nb", 0.784, 0.6267, 0.4781], ["N", 0.6324, 0.9896, 0.481], ["O", 0.3671, 0.6951, 0.1636], ["O", 0.384, 0.9029, 0.4852], ["O", 0.1525, 0.6059, 0.169], ["O", 0.1279, 0.7272, 0.3498], ["O", 0.5828, 0.1127, 0.1564], ["O", 0.0398, 0.1087, 0.6101], ["O", 0.1722, 0.1493, 0.7971], ["O", 0.7518, 0.9687, 0.2467], ["O", 0.7658, 0.7674, 0.4092], ["O", 0.3559, 0.0918, 0.3537], ["O", 0.1529, 0.8292, 0.5584], ["O", 0.9613, 0.5001, 0.0688], ["O", 0.4886, 0.264, 0.0366], ["Nb", 0.2583, 0.8139, 0.4419], ["Nb", 0.7616, 0.1906, 0.7971], ["O", 0.2281, 0.8073, 0.0228], ["N", 0.7627, 0.084, 0.666], ["O", 0.6395, 0.3863, 0.9394], ["N", 0.3618, 0.5259, 0.6232], ["Nb", 0.9104, 0.016, 0.619], ["O", 0.2915, 0.9417, 0.7774], ["Nb", 0.7729, 0.7716, 0.0248], ["Nb", 0.0753, 0.6048, 0.4232], ["Nb", 0.3349, 0.2192, 0.4465], ["Dy", 0.6639, 0.2712, 0.1109], ["N", 0.4005, 0.3735, 0.836], ["O", 0.3943, 0.488, 0.2914], ["O", 0.3875, 0.3586, 0.4748], ["O", 0.4191, 0.1427, 0.8787], ["Nb", 0.4779, 0.0001, 0.4087], ["O", 0.4957, 0.9693, 0.0354], ["O", 0.0863, 0.3573, 0.2239], ["Nb", 0.9842, 0.6201, 0.1699], ["Nb", 0.6552, 0.5272, 0.8804], ["O", 0.5015, 0.1568, 0.4825]]}, "run_times": ["r²SCAN and HSE06 on the channel's crystal in our DFT code (8 atoms): 8 s on 16 vCPUs (Intel Xeon).", "melt, quench and vibrations of the glass with PET-MAD, 6 runs (102 atoms): 1,479 to 1,631 s each on 4 vCPUs (AMD EPYC).", "r²SCAN relaxation of the glass in our DFT code, 6 runs (102 atoms): 227 to 1,073 s each on 16 vCPUs (AMD EPYC, Intel Xeon).", "levels of the glass in our DFT code, once with HSE06 and twice with dielectric-dependent PBE0, 6 runs (102 atoms): 293 to 530 s each on 16 vCPUs (AMD EPYC, Intel Xeon).", "melt and quench of the insulator on the channel with PET-MAD, 10 runs (274 atoms): 668 to 3,452 s each on 16 vCPUs (AMD EPYC, Intel Xeon).", "r²SCAN relaxation of the stack in our DFT code, 10 runs (370 atoms): 207 to 444 s each on 16 vCPUs (AMD EPYC, Intel Xeon)."]}